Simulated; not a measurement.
{"material": "amorphous Nb₀.₆P₀.₄O₂.₅ on GaN", "family": "amorphous insulators on GaN and silicon carbide", "design": {"channel": "GaN", "host": "Nb", "guest": "P", "share": 0.4, "nitrogen": 0}, "what": "one periodic stack of amorphous Nb₀.₆P₀.₄O₂.₅ and GaN(0001), with two interfaces", "formula": "Ga120Nb18H18N120O84P12", "method": "Quenched from the melt with the learned potential PET-MAD, and partly relaxed in r²SCAN with the channel's inner planes held. The barriers use this stack's line-up, HSE06 edges for the channel, and dielectric-dependent PBE0 edges for the vibrating glass. The channel is two mirrored halves, whose backs are capped with hydrogen and face each other across a gap.", "check_against_measurements": {"summary": "Barriers for holes were compared with 18 photoemission values from three groups, mostly of simple oxides on GaN. A change of insulator within one group's values was 0.63 eV off, against 1.03 eV for predicting no change, but among the metal oxides alone it was hardly better than predicting no change. Barriers for electrons failed the same check (1.6 eV off, no better than no change), and oxynitrides, the interface's own dipole and the other properties are unchecked.", "properties": {"barrier for holes": {"bar": "missed, with an error in a change of 0.63 eV, where 0.5 was allowed and predicting no change gives 1.03", "least_change_taken_as_resolved": "0.65 eV"}}, "failed": {"barrier for electrons": "an error in a change of 1.63 eV, against a bar of 0.50 and 1.60 for predicting no change"}}, "known_limit": "Against 12 measured cases on GaN and SiC, ten of this method's conduction edges were within about 0.8 eV, as often high as low. MgO's was about 3 eV too low, and that of an oxide of Al and Ti 1.5 eV too high. So a change in the barrier for electrons between insulators was no better than predicting none.", "caveats": ["By our own rule, a cell is partly crystallised if its cations' strongest Bragg peak is over half a perfect crystal's. Glassy ones have 0.15 to 0.4 of it, and some lie between.", "The hybrid's gaps of these glasses can miss those of real films by about 2 eV either way. Silica's is 9.9 eV against a measured 8.9 (Afanas'ev and Stesmans, 2000), and MgO's barriers on GaN are 2.3 eV for holes and 0.1 for electrons, against a measured 1.2 and 2.8 (Supardan and colleagues, 2019)."], "quench_ps": 14.1, "partly_crystallised": false, "strongest_bragg_peak_of_the_cations": 0.252, "barriers_ev": {"electrons": 0.886, "holes": 1.72}, "r2scan_gap_at_one_k_point_ev": 1.623, "largest_force_left_ev_angstrom": 0.09, "structure_from_learned_potential": {"lattice_angstrom": [[9.567, 5.524, 0.0], [-9.567, 5.524, 0.0], [0.0, 0.0, 49.11]], "sites_fractional": [["Ga", 0.0013, 0.508, 0.5749], ["Ga", 0.1663, 0.8364, 0.5722], ["Ga", 0.0013, 0.0024, 0.57], ["Ga", 0.1699, 0.3378, 0.5704], ["Ga", 0.334, 0.666, 0.5704], ["Ga", 0.3356, 0.1682, 0.5706], ["Ga", 0.4982, 0.5015, 0.5702], ["Ga", 0.6676, 0.8311, 0.5721], ["Ga", 0.5039, 0.0042, 0.5706], ["Ga", 0.6703, 0.3332, 0.571], ["Ga", 0.8352, 0.6722, 0.5714], ["Ga", 0.8336, 0.1673, 0.5697], ["N", 0.1677, 0.6702, 0.5593], ["N", 0.3347, 0.9998, 0.5585], ["N", 0.1688, 0.1703, 0.5579], ["N", 0.3339, 0.5015, 0.5562], ["N", 0.5022, 0.8351, 0.5593], ["N", 0.503, 0.3348, 0.5591], ["N", 0.6665, 0.6654, 0.5579], ["N", 0.8334, 0.9995, 0.5584], ["N", 0.6685, 0.1684, 0.5565], ["N", 0.8348, 0.5032, 0.5593], ["N", 0.0023, 0.8368, 0.5576], ["N", 0.0011, 0.3395, 0.56], ["Ga", 0.1663, 0.6668, 0.5191], ["Ga", 0.3332, 0.9993, 0.5186], ["Ga", 0.1671, 0.1674, 0.5183], ["Ga", 0.3335, 0.5002, 0.5176], ["Ga", 0.5006, 0.8335, 0.5189], ["Ga", 0.5008, 0.3337, 0.5187], ["Ga", 0.6669, 0.6665, 0.5184], ["Ga", 0.833, 0.9994, 0.5184], ["Ga", 0.6666, 0.1669, 0.5177], ["Ga", 0.834, 0.5005, 0.5192], ["Ga", 0.0004, 0.8335, 0.5183], ["Ga", 0.0004, 0.3353, 0.5192], ["N", 0.0, 0.5, 0.5054], ["N", 0.1667, 0.8333, 0.5054], ["N", 0.0, 0.0, 0.5054], ["N", 0.1667, 0.3333, 0.5054], ["N", 0.3333, 0.6667, 0.5054], ["N", 0.3333, 0.1667, 0.5054], ["N", 0.5, 0.5, 0.5054], ["N", 0.6667, 0.8333, 0.5054], ["N", 0.5, 0.0, 0.5054], ["N", 0.6667, 0.3333, 0.5054], ["N", 0.8333, 0.6667, 0.5054], ["N", 0.8333, 0.1667, 0.5054], ["Ga", 0.0, 0.5, 0.4655], ["Ga", 0.1667, 0.8333, 0.4655], ["Ga", 0.0, 0.0, 0.4655], ["Ga", 0.1667, 0.3333, 0.4655], ["Ga", 0.3333, 0.6667, 0.4655], ["Ga", 0.3333, 0.1667, 0.4655], ["Ga", 0.5, 0.5, 0.4655], ["Ga", 0.6667, 0.8333, 0.4655], ["Ga", 0.5, 0.0, 0.4655], ["Ga", 0.6667, 0.3333, 0.4655], ["Ga", 0.8333, 0.6667, 0.4655], ["Ga", 0.8333, 0.1667, 0.4655], ["N", 0.1667, 0.6667, 0.4525], ["N", 0.3333, 1.0, 0.4525], ["N", 0.1667, 0.1667, 0.4525], ["N", 0.3333, 0.5, 0.4525], ["N", 0.5, 0.8333, 0.4525], ["N", 0.5, 0.3333, 0.4525], ["N", 0.6667, 0.6667, 0.4525], ["N", 0.8333, 1.0, 0.4525], ["N", 0.6667, 0.1667, 0.4525], ["N", 0.8333, 0.5, 0.4525], ["N", 0.0, 0.8333, 0.4525], ["N", 1.0, 0.3333, 0.4525], ["Ga", 0.1667, 0.6667, 0.4127], ["Ga", 0.3333, 1.0, 0.4127], ["Ga", 0.1667, 0.1667, 0.4127], ["Ga", 0.3333, 0.5, 0.4127], ["Ga", 0.5, 0.8333, 0.4127], ["Ga", 0.5, 0.3333, 0.4127], ["Ga", 0.6667, 0.6667, 0.4127], ["Ga", 0.8333, 1.0, 0.4127], ["Ga", 0.6667, 0.1667, 0.4127], ["Ga", 0.8333, 0.5, 0.4127], ["Ga", 0.0, 0.8333, 0.4127], ["Ga", 1.0, 0.3333, 0.4127], ["N", 0.0, 0.5, 0.3996], ["N", 0.1667, 0.8333, 0.3996], ["N", 0.0, 0.0, 0.3996], ["N", 0.1667, 0.3333, 0.3996], ["N", 0.3333, 0.6667, 0.3996], ["N", 0.3333, 0.1667, 0.3996], ["N", 0.5, 0.5, 0.3996], ["N", 0.6667, 0.8333, 0.3996], ["N", 0.5, 0.0, 0.3996], ["N", 0.6667, 0.3333, 0.3996], ["N", 0.8333, 0.6667, 0.3996], ["N", 0.8333, 0.1667, 0.3996], ["Ga", 0.0, 0.5, 0.3598], ["Ga", 0.1667, 0.8333, 0.3598], ["Ga", 0.0, 0.0, 0.3598], ["Ga", 0.1667, 0.3333, 0.3598], ["Ga", 0.3333, 0.6667, 0.3598], ["Ga", 0.3333, 0.1667, 0.3598], ["Ga", 0.5, 0.5, 0.3598], ["Ga", 0.6667, 0.8333, 0.3598], ["Ga", 0.5, 0.0, 0.3598], ["Ga", 0.6667, 0.3333, 0.3598], ["Ga", 0.8333, 0.6667, 0.3598], ["Ga", 0.8333, 0.1667, 0.3598], ["N", 0.1667, 0.6667, 0.3467], ["N", 0.3333, 1.0, 0.3467], ["N", 0.1667, 0.1667, 0.3467], ["N", 0.3333, 0.5, 0.3467], ["N", 0.5, 0.8333, 0.3467], ["N", 0.5, 0.3333, 0.3467], ["N", 0.6667, 0.6667, 0.3467], ["N", 0.8333, 1.0, 0.3467], ["N", 0.6667, 0.1667, 0.3467], ["N", 0.8333, 0.5, 0.3467], ["N", 0.0, 0.8333, 0.3467], ["N", 1.0, 0.3333, 0.3467], ["H", 0.3333, 1.0, 0.326], ["H", 0.1667, 0.1667, 0.326], ["H", 0.3333, 0.5, 0.326], ["H", 0.5, 0.8333, 0.326], ["H", 0.6667, 0.6667, 0.326], ["H", 0.6667, 0.1667, 0.326], ["H", 0.8333, 0.5, 0.326], ["H", 0.0, 0.8333, 0.326], ["H", 1.0, 0.3333, 0.326], ["Ga", 0.0025, 0.4987, 0.0007], ["Ga", 0.1682, 0.8337, 0.9993], ["Ga", 0.006, 0.9993, 0.9989], ["Ga", 0.1718, 0.336, 0.001], ["Ga", 0.3347, 0.6679, 0.0019], ["Ga", 0.3328, 0.167, 0.0007], ["Ga", 0.5008, 0.4967, 0.0026], ["Ga", 0.6686, 0.8248, 0.9963], ["Ga", 0.4944, 0.9993, 0.9976], ["Ga", 0.6695, 0.3323, 0.9996], ["Ga", 0.8408, 0.6626, 0.9992], ["Ga", 0.8404, 0.1617, 0.9999], ["N", 0.1667, 0.6652, 0.0134], ["N", 0.3323, 0.0008, 0.0136], ["N", 0.1655, 0.1686, 0.0137], ["N", 0.3352, 0.5002, 0.0149], ["N", 0.5062, 0.8368, 0.0112], ["N", 0.503, 0.3305, 0.0133], ["N", 0.6722, 0.663, 0.0123], ["N", 0.8333, 0.9906, 0.0116], ["N", 0.6694, 0.1626, 0.0106], ["N", 0.8354, 0.4958, 0.0137], ["N", 0.001, 0.8302, 0.0129], ["N", 0.0035, 0.3327, 0.0135], ["Ga", 0.1663, 0.6666, 0.0529], ["Ga", 0.3331, 0.9998, 0.0527], ["Ga", 0.166, 0.1667, 0.053], ["Ga", 0.333, 0.4996, 0.0538], ["Ga", 0.5022, 0.835, 0.0518], ["Ga", 0.5004, 0.3324, 0.053], ["Ga", 0.6684, 0.6673, 0.0523], ["Ga", 0.8334, 0.9978, 0.0519], ["Ga", 0.6668, 0.1658, 0.0517], ["Ga", 0.8336, 0.4997, 0.0529], ["Ga", 0.0004, 0.8328, 0.0524], ["Ga", 0.0007, 0.3335, 0.053], ["N", 0.0, 0.5, 0.0659], ["N", 0.1667, 0.8333, 0.0659], ["N", 0.0, 0.0, 0.0659], ["N", 0.1667, 0.3333, 0.0659], ["N", 0.3333, 0.6667, 0.0659], ["N", 0.3333, 0.1667, 0.0659], ["N", 0.5, 0.5, 0.0659], ["N", 0.6667, 0.8333, 0.0659], ["N", 0.5, 0.0, 0.0659], ["N", 0.6667, 0.3333, 0.0659], ["N", 0.8333, 0.6667, 0.0659], ["N", 0.8333, 0.1667, 0.0659], ["Ga", 0.0, 0.5, 0.1058], ["Ga", 0.1667, 0.8333, 0.1058], ["Ga", 0.0, 0.0, 0.1058], ["Ga", 0.1667, 0.3333, 0.1058], ["Ga", 0.3333, 0.6667, 0.1058], ["Ga", 0.3333, 0.1667, 0.1058], ["Ga", 0.5, 0.5, 0.1058], ["Ga", 0.6667, 0.8333, 0.1058], ["Ga", 0.5, 0.0, 0.1058], ["Ga", 0.6667, 0.3333, 0.1058], ["Ga", 0.8333, 0.6667, 0.1058], ["Ga", 0.8333, 0.1667, 0.1058], ["N", 0.1667, 0.6667, 0.1188], ["N", 0.3333, 1.0, 0.1188], ["N", 0.1667, 0.1667, 0.1188], ["N", 0.3333, 0.5, 0.1188], ["N", 0.5, 0.8333, 0.1188], ["N", 0.5, 0.3333, 0.1188], ["N", 0.6667, 0.6667, 0.1188], ["N", 0.8333, 1.0, 0.1188], ["N", 0.6667, 0.1667, 0.1188], ["N", 0.8333, 0.5, 0.1188], ["N", 0.0, 0.8333, 0.1188], ["N", 1.0, 0.3333, 0.1188], ["Ga", 0.1667, 0.6667, 0.1587], ["Ga", 0.3333, 1.0, 0.1587], ["Ga", 0.1667, 0.1667, 0.1587], ["Ga", 0.3333, 0.5, 0.1587], ["Ga", 0.5, 0.8333, 0.1587], ["Ga", 0.5, 0.3333, 0.1587], ["Ga", 0.6667, 0.6667, 0.1587], ["Ga", 0.8333, 1.0, 0.1587], ["Ga", 0.6667, 0.1667, 0.1587], ["Ga", 0.8333, 0.5, 0.1587], ["Ga", 0.0, 0.8333, 0.1587], ["Ga", 1.0, 0.3333, 0.1587], ["N", 0.0, 0.5, 0.1717], ["N", 0.1667, 0.8333, 0.1717], ["N", 0.0, 0.0, 0.1717], ["N", 0.1667, 0.3333, 0.1717], ["N", 0.3333, 0.6667, 0.1717], ["N", 0.3333, 0.1667, 0.1717], ["N", 0.5, 0.5, 0.1717], ["N", 0.6667, 0.8333, 0.1717], ["N", 0.5, 0.0, 0.1717], ["N", 0.6667, 0.3333, 0.1717], ["N", 0.8333, 0.6667, 0.1717], ["N", 0.8333, 0.1667, 0.1717], ["Ga", 0.0, 0.5, 0.2115], ["Ga", 0.1667, 0.8333, 0.2115], ["Ga", 0.0, 0.0, 0.2115], ["Ga", 0.1667, 0.3333, 0.2115], ["Ga", 0.3333, 0.6667, 0.2115], ["Ga", 0.3333, 0.1667, 0.2115], ["Ga", 0.5, 0.5, 0.2115], ["Ga", 0.6667, 0.8333, 0.2115], ["Ga", 0.5, 0.0, 0.2115], ["Ga", 0.6667, 0.3333, 0.2115], ["Ga", 0.8333, 0.6667, 0.2115], ["Ga", 0.8333, 0.1667, 0.2115], ["N", 0.1667, 0.6667, 0.2246], ["N", 0.3333, 1.0, 0.2246], ["N", 0.1667, 0.1667, 0.2246], ["N", 0.3333, 0.5, 0.2246], ["N", 0.5, 0.8333, 0.2246], ["N", 0.5, 0.3333, 0.2246], ["N", 0.6667, 0.6667, 0.2246], ["N", 0.8333, 1.0, 0.2246], ["N", 0.6667, 0.1667, 0.2246], ["N", 0.8333, 0.5, 0.2246], ["N", 0.0, 0.8333, 0.2246], ["N", 1.0, 0.3333, 0.2246], ["H", 0.3333, 1.0, 0.2453], ["H", 0.1667, 0.1667, 0.2453], ["H", 0.3333, 0.5, 0.2453], ["H", 0.5, 0.8333, 0.2453], ["H", 0.6667, 0.6667, 0.2453], ["H", 0.6667, 0.1667, 0.2453], ["H", 0.8333, 0.5, 0.2453], ["H", 0.0, 0.8333, 0.2453], ["H", 1.0, 0.3333, 0.2453], ["O", 0.9175, 0.169, 0.9656], ["O", 0.8561, 0.8615, 0.7922], ["O", 0.005, 0.5569, 0.6114], ["O", 0.4321, 0.3379, 0.6731], ["P", 0.1895, 0.0979, 0.9463], ["O", 0.6059, 0.6248, 0.6588], ["O", 0.155, 0.7138, 0.7268], ["O", 0.2836, 0.9263, 0.7554], ["Nb", 0.6323, 0.8311, 0.8152], ["P", 0.3319, 0.5, 0.6182], ["P", 0.1763, 0.77, 0.7555], ["O", 0.0919, 0.3043, 0.7429], ["O", 0.6702, 0.5378, 0.7971], ["Nb", 0.3495, 0.6401, 0.7935], ["Nb", 0.4449, 0.5233, 0.6832], ["O", 0.9305, 0.3091, 0.8107], ["O", 0.6708, 0.2409, 0.8114], ["O", 0.3813, 0.2599, 0.8202], ["O", 0.5374, 0.0397, 0.6079], ["O", 0.0966, 0.2104, 0.7891], ["O", 0.1939, 0.1633, 0.6587], ["O", 0.3115, 0.2015, 0.9652], ["O", 0.6003, 0.9468, 0.7864], ["O", 0.1228, 0.2437, 0.8417], ["Nb", 0.773, 0.0525, 0.6667], ["O", 0.4042, 0.557, 0.9239], ["O", 0.0689, 0.9875, 0.9648], ["O", 0.2054, 0.3957, 0.9609], ["O", 0.6815, 0.7007, 0.8352], ["O", 0.0416, 0.7496, 0.7704], ["O", 0.0842, 0.975, 0.8318], ["O", 0.9185, 0.1813, 0.682], ["Nb", 0.1661, 0.0357, 0.6286], ["O", 0.147, 0.9379, 0.7149], ["O", 0.8637, 0.6629, 0.6552], ["O", 0.6157, 0.3599, 0.7645], ["O", 0.2557, 0.014, 0.9322], ["O", 0.9898, 0.4675, 0.9626], ["O", 0.3431, 0.0748, 0.6777], ["Nb", 0.2414, 0.0754, 0.7449], ["O", 0.6626, 0.1655, 0.7572], ["O", 0.1493, 0.8521, 0.6101], ["Nb", 0.9976, 0.8428, 0.8009], ["Nb", 0.0548, 0.369, 0.8377], ["O", 0.6513, 0.9702, 0.6989], ["O", 0.9227, 0.3235, 0.869], ["O", 0.4524, 0.0155, 0.9618], ["O", 0.3908, 0.8755, 0.6931], ["O", 0.6786, 0.7873, 0.9595], ["O", 0.1139, 0.8926, 0.6573], ["O", 0.1232, 0.6861, 0.6682], ["O", 0.6857, 0.3025, 0.6083], ["O", 0.4501, 0.1442, 0.7827], ["O", 0.7008, 0.5497, 0.9217], ["Nb", 0.9839, 0.3195, 0.9415], ["O", 0.8818, 0.6382, 0.9631], ["O", 0.3314, 0.5031, 0.6489], ["O", 0.6594, 0.4547, 0.8414], ["Nb", 0.3043, 0.4028, 0.7348], ["O", 0.0223, 0.0205, 0.6079], ["Nb", 0.7423, 0.1258, 0.7929], ["P", 0.0142, 0.4615, 0.8864], ["O", 0.4696, 0.5008, 0.9656], ["O", 0.889, 0.6751, 0.8249], ["O", 0.3261, 0.5344, 0.7606], ["O", 0.1153, 0.5443, 0.8625], ["O", 0.6939, 0.1632, 0.6489], ["O", 0.8559, 0.7038, 0.6082], ["O", 0.6849, 0.3638, 0.9625], ["P", 0.0257, 0.1733, 0.7601], ["O", 0.142, 0.168, 0.9269], ["O", 0.8717, 0.1223, 0.766], ["O", 0.667, 0.7731, 0.9003], ["O", 0.4513, 0.7719, 0.8256], ["O", 0.4795, 0.71, 0.6963], ["O", 0.3484, 0.8531, 0.9208], ["P", 0.676, 0.1651, 0.6181], ["O", 0.7694, 0.0268, 0.8228], ["O", 0.8341, 0.9235, 0.6549], ["O", 0.4516, 0.1563, 0.7322], ["O", 0.3293, 0.6303, 0.6073], ["Nb", 0.5702, 0.3297, 0.8046], ["O", 0.2005, 0.3656, 0.6077], ["P", 0.3196, 0.9182, 0.9438], ["O", 0.0466, 0.0607, 0.7465], ["Nb", 0.8155, 0.4899, 0.9388], ["O", 0.5488, 0.871, 0.6552], ["O", 0.3539, 0.6531, 0.9649], ["O", 0.4637, 0.4984, 0.6074], ["Nb", 0.2103, 0.8593, 0.6891], ["O", 0.1661, 0.0207, 0.7855], ["Nb", 0.0202, 0.6921, 0.6368], ["P", 0.5464, 0.2012, 0.7571], ["O", 0.541, 0.6903, 0.7878], ["O", 0.2592, 0.2016, 0.7094], ["Nb", 0.62, 0.6697, 0.9283], ["O", 0.939, 0.5277, 0.9007], ["O", 0.2392, 0.7085, 0.7762], ["O", 0.8018, 0.1521, 0.607], ["O", 0.2043, 0.8152, 0.9639], ["Nb", 0.7522, 0.7472, 0.637], ["P", 0.7258, 0.5946, 0.8262], ["P", 0.31, 0.1938, 0.6805], ["O", 0.3122, 0.2641, 0.7578], ["Nb", 0.1865, 0.1536, 0.816], ["O", 0.2623, 0.4441, 0.6995], ["P", 0.5134, 0.8521, 0.685], ["P", 0.3514, 0.5231, 0.9533], ["O", 0.2283, 0.499, 0.8159], ["O", 0.4887, 0.489, 0.7189], ["O", 0.8249, 0.2985, 0.9278], ["O", 0.0905, 0.419, 0.9079], ["O", 0.3215, 0.1431, 0.6081], ["O", 0.6771, 0.7997, 0.6085]]}, "structure_after_r2scan": {"lattice_angstrom": [[9.567, 5.524, 0.0], [-9.567, 5.524, 0.0], [0.0, 0.0, 49.11]], "sites_fractional": [["Ga", 0.9993, 0.5072, 0.5745], ["Ga", 0.1646, 0.8361, 0.5724], ["Ga", 0.9993, 0.0018, 0.5698], ["Ga", 0.1679, 0.3368, 0.5701], ["Ga", 0.3326, 0.6656, 0.5704], ["Ga", 0.3333, 0.1671, 0.5711], ["Ga", 0.4964, 0.5008, 0.5705], ["Ga", 0.666, 0.8303, 0.5725], ["Ga", 0.5029, 0.0036, 0.5708], ["Ga", 0.6687, 0.3329, 0.5713], ["Ga", 0.8336, 0.6723, 0.5718], ["Ga", 0.8323, 0.1672, 0.5696], ["N", 0.1663, 0.67, 0.5594], ["N", 0.3336, 0.9996, 0.5588], ["N", 0.1674, 0.1695, 0.5579], ["N", 0.3328, 0.5012, 0.5562], ["N", 0.501, 0.8346, 0.5593], ["N", 0.5011, 0.3341, 0.5594], ["N", 0.6647, 0.6648, 0.5581], ["N", 0.8312, 0.999, 0.5584], ["N", 0.667, 0.1684, 0.5565], ["N", 0.8329, 0.5031, 0.5594], ["N", 0.0008, 0.8363, 0.5576], ["N", 0.9997, 0.3392, 0.5597], ["Ga", 0.1661, 0.667, 0.5192], ["Ga", 0.3331, 0.9993, 0.5188], ["Ga", 0.167, 0.1672, 0.5182], ["Ga", 0.3335, 0.5003, 0.5176], ["Ga", 0.5005, 0.8336, 0.519], ["Ga", 0.5005, 0.3336, 0.5189], ["Ga", 0.6667, 0.6664, 0.5186], ["Ga", 0.8326, 0.9993, 0.5185], ["Ga", 0.6664, 0.167, 0.5177], ["Ga", 0.8336, 0.5006, 0.5192], ["Ga", 0.0002, 0.8334, 0.5183], ["Ga", 0.0002, 0.3353, 0.5191], ["N", 0.0, 0.5, 0.5054], ["N", 0.1667, 0.8333, 0.5054], ["N", 0.0, 0.0, 0.5054], ["N", 0.1667, 0.3333, 0.5054], ["N", 0.3333, 0.6667, 0.5054], ["N", 0.3333, 0.1667, 0.5054], ["N", 0.5, 0.5, 0.5054], ["N", 0.6667, 0.8333, 0.5054], ["N", 0.5, 0.0, 0.5054], ["N", 0.6667, 0.3333, 0.5054], ["N", 0.8333, 0.6667, 0.5054], ["N", 0.8333, 0.1667, 0.5054], ["Ga", 0.0, 0.5, 0.4655], ["Ga", 0.1667, 0.8333, 0.4655], ["Ga", 0.0, 0.0, 0.4655], ["Ga", 0.1667, 0.3333, 0.4655], ["Ga", 0.3333, 0.6667, 0.4655], ["Ga", 0.3333, 0.1667, 0.4655], ["Ga", 0.5, 0.5, 0.4655], ["Ga", 0.6667, 0.8333, 0.4655], ["Ga", 0.5, 0.0, 0.4655], ["Ga", 0.6667, 0.3333, 0.4655], ["Ga", 0.8333, 0.6667, 0.4655], ["Ga", 0.8333, 0.1667, 0.4655], ["N", 0.1667, 0.6667, 0.4525], ["N", 0.3333, 1.0, 0.4525], ["N", 0.1667, 0.1667, 0.4525], ["N", 0.3333, 0.5, 0.4525], ["N", 0.5, 0.8333, 0.4525], ["N", 0.5, 0.3333, 0.4525], ["N", 0.6667, 0.6667, 0.4525], ["N", 0.8333, 1.0, 0.4525], ["N", 0.6667, 0.1667, 0.4525], ["N", 0.8333, 0.5, 0.4525], ["N", 0.0, 0.8333, 0.4525], ["N", 1.0, 0.3333, 0.4525], ["Ga", 0.1667, 0.6667, 0.4127], ["Ga", 0.3333, 1.0, 0.4127], ["Ga", 0.1667, 0.1667, 0.4127], ["Ga", 0.3333, 0.5, 0.4127], ["Ga", 0.5, 0.8333, 0.4127], ["Ga", 0.5, 0.3333, 0.4127], ["Ga", 0.6667, 0.6667, 0.4127], ["Ga", 0.8333, 1.0, 0.4127], ["Ga", 0.6667, 0.1667, 0.4127], ["Ga", 0.8333, 0.5, 0.4127], ["Ga", 0.0, 0.8333, 0.4127], ["Ga", 1.0, 0.3333, 0.4127], ["N", 0.0, 0.5, 0.3996], ["N", 0.1667, 0.8333, 0.3996], ["N", 0.0, 0.0, 0.3996], ["N", 0.1667, 0.3333, 0.3996], ["N", 0.3333, 0.6667, 0.3996], ["N", 0.3333, 0.1667, 0.3996], ["N", 0.5, 0.5, 0.3996], ["N", 0.6667, 0.8333, 0.3996], ["N", 0.5, 0.0, 0.3996], ["N", 0.6667, 0.3333, 0.3996], ["N", 0.8333, 0.6667, 0.3996], ["N", 0.8333, 0.1667, 0.3996], ["Ga", 0.0, 0.5, 0.3598], ["Ga", 0.1667, 0.8333, 0.3598], ["Ga", 0.0, 0.0, 0.3598], ["Ga", 0.1667, 0.3333, 0.3598], ["Ga", 0.3333, 0.6667, 0.3598], ["Ga", 0.3333, 0.1667, 0.3598], ["Ga", 0.5, 0.5, 0.3598], ["Ga", 0.6667, 0.8333, 0.3598], ["Ga", 0.5, 0.0, 0.3598], ["Ga", 0.6667, 0.3333, 0.3598], ["Ga", 0.8333, 0.6667, 0.3598], ["Ga", 0.8333, 0.1667, 0.3598], ["N", 0.1667, 0.6667, 0.3467], ["N", 0.3333, 1.0, 0.3467], ["N", 0.1667, 0.1667, 0.3467], ["N", 0.3333, 0.5, 0.3467], ["N", 0.5, 0.8333, 0.3467], ["N", 0.5, 0.3333, 0.3467], ["N", 0.6667, 0.6667, 0.3467], ["N", 0.8333, 1.0, 0.3467], ["N", 0.6667, 0.1667, 0.3467], ["N", 0.8333, 0.5, 0.3467], ["N", 0.0, 0.8333, 0.3467], ["N", 1.0, 0.3333, 0.3467], ["H", 0.3333, 1.0, 0.326], ["H", 0.1667, 0.1667, 0.326], ["H", 0.3333, 0.5, 0.326], ["H", 0.5, 0.8333, 0.326], ["H", 0.6667, 0.6667, 0.326], ["H", 0.6667, 0.1667, 0.326], ["H", 0.8333, 0.5, 0.326], ["H", 0.0, 0.8333, 0.326], ["H", 1.0, 0.3333, 0.326], ["Ga", 0.0009, 0.4994, 0.0011], ["Ga", 0.1685, 0.8337, 0.9996], ["Ga", 0.0074, 0.9997, 0.9988], ["Ga", 0.1699, 0.3366, 0.0009], ["Ga", 0.3334, 0.6678, 0.0021], ["Ga", 0.3325, 0.168, 0.0006], ["Ga", 0.4993, 0.4976, 0.0024], ["Ga", 0.6673, 0.8259, 0.9965], ["Ga", 0.4943, 1.0, 0.9978], ["Ga", 0.6681, 0.3341, 0.9999], ["Ga", 0.8398, 0.6641, 0.9995], ["Ga", 0.8391, 0.1623, 0.9999], ["N", 0.166, 0.6654, 0.0137], ["N", 0.3323, 0.0018, 0.0136], ["N", 0.1656, 0.1698, 0.0136], ["N", 0.3338, 0.5003, 0.0149], ["N", 0.5049, 0.8367, 0.0113], ["N", 0.5015, 0.3317, 0.0134], ["N", 0.6708, 0.6638, 0.0123], ["N", 0.8342, 0.9919, 0.0113], ["N", 0.6687, 0.1642, 0.0107], ["N", 0.8347, 0.4972, 0.0139], ["N", 0.0017, 0.8313, 0.013], ["N", 0.0022, 0.333, 0.0135], ["Ga", 0.1662, 0.6666, 0.0531], ["Ga", 0.333, 0.0001, 0.0528], ["Ga", 0.1661, 0.167, 0.0529], ["Ga", 0.3328, 0.4996, 0.0538], ["Ga", 0.5019, 0.8349, 0.0519], ["Ga", 0.5001, 0.3327, 0.053], ["Ga", 0.6681, 0.6672, 0.0523], ["Ga", 0.8335, 0.998, 0.0518], ["Ga", 0.6666, 0.1661, 0.0518], ["Ga", 0.8334, 0.5, 0.053], ["Ga", 0.0004, 0.833, 0.0525], ["Ga", 0.0006, 0.3336, 0.053], ["N", 0.0, 0.5, 0.0659], ["N", 0.1667, 0.8333, 0.0659], ["N", 0.0, 0.0, 0.0659], ["N", 0.1667, 0.3333, 0.0659], ["N", 0.3333, 0.6667, 0.0659], ["N", 0.3333, 0.1667, 0.0659], ["N", 0.5, 0.5, 0.0659], ["N", 0.6667, 0.8333, 0.0659], ["N", 0.5, 0.0, 0.0659], ["N", 0.6667, 0.3333, 0.0659], ["N", 0.8333, 0.6667, 0.0659], ["N", 0.8333, 0.1667, 0.0659], ["Ga", 0.0, 0.5, 0.1058], ["Ga", 0.1667, 0.8333, 0.1058], ["Ga", 0.0, 0.0, 0.1058], ["Ga", 0.1667, 0.3333, 0.1058], ["Ga", 0.3333, 0.6667, 0.1058], ["Ga", 0.3333, 0.1667, 0.1058], ["Ga", 0.5, 0.5, 0.1058], ["Ga", 0.6667, 0.8333, 0.1058], ["Ga", 0.5, 0.0, 0.1058], ["Ga", 0.6667, 0.3333, 0.1058], ["Ga", 0.8333, 0.6667, 0.1058], ["Ga", 0.8333, 0.1667, 0.1058], ["N", 0.1667, 0.6667, 0.1188], ["N", 0.3333, 1.0, 0.1188], ["N", 0.1667, 0.1667, 0.1188], ["N", 0.3333, 0.5, 0.1188], ["N", 0.5, 0.8333, 0.1188], ["N", 0.5, 0.3333, 0.1188], ["N", 0.6667, 0.6667, 0.1188], ["N", 0.8333, 1.0, 0.1188], ["N", 0.6667, 0.1667, 0.1188], ["N", 0.8333, 0.5, 0.1188], ["N", 0.0, 0.8333, 0.1188], ["N", 1.0, 0.3333, 0.1188], ["Ga", 0.1667, 0.6667, 0.1587], ["Ga", 0.3333, 1.0, 0.1587], ["Ga", 0.1667, 0.1667, 0.1587], ["Ga", 0.3333, 0.5, 0.1587], ["Ga", 0.5, 0.8333, 0.1587], ["Ga", 0.5, 0.3333, 0.1587], ["Ga", 0.6667, 0.6667, 0.1587], ["Ga", 0.8333, 1.0, 0.1587], ["Ga", 0.6667, 0.1667, 0.1587], ["Ga", 0.8333, 0.5, 0.1587], ["Ga", 0.0, 0.8333, 0.1587], ["Ga", 1.0, 0.3333, 0.1587], ["N", 0.0, 0.5, 0.1717], ["N", 0.1667, 0.8333, 0.1717], ["N", 0.0, 0.0, 0.1717], ["N", 0.1667, 0.3333, 0.1717], ["N", 0.3333, 0.6667, 0.1717], ["N", 0.3333, 0.1667, 0.1717], ["N", 0.5, 0.5, 0.1717], ["N", 0.6667, 0.8333, 0.1717], ["N", 0.5, 0.0, 0.1717], ["N", 0.6667, 0.3333, 0.1717], ["N", 0.8333, 0.6667, 0.1717], ["N", 0.8333, 0.1667, 0.1717], ["Ga", 0.0, 0.5, 0.2115], ["Ga", 0.1667, 0.8333, 0.2115], ["Ga", 0.0, 0.0, 0.2115], ["Ga", 0.1667, 0.3333, 0.2115], ["Ga", 0.3333, 0.6667, 0.2115], ["Ga", 0.3333, 0.1667, 0.2115], ["Ga", 0.5, 0.5, 0.2115], ["Ga", 0.6667, 0.8333, 0.2115], ["Ga", 0.5, 0.0, 0.2115], ["Ga", 0.6667, 0.3333, 0.2115], ["Ga", 0.8333, 0.6667, 0.2115], ["Ga", 0.8333, 0.1667, 0.2115], ["N", 0.1667, 0.6667, 0.2246], ["N", 0.3333, 1.0, 0.2246], ["N", 0.1667, 0.1667, 0.2246], ["N", 0.3333, 0.5, 0.2246], ["N", 0.5, 0.8333, 0.2246], ["N", 0.5, 0.3333, 0.2246], ["N", 0.6667, 0.6667, 0.2246], ["N", 0.8333, 1.0, 0.2246], ["N", 0.6667, 0.1667, 0.2246], ["N", 0.8333, 0.5, 0.2246], ["N", 0.0, 0.8333, 0.2246], ["N", 1.0, 0.3333, 0.2246], ["H", 0.3333, 1.0, 0.2453], ["H", 0.1667, 0.1667, 0.2453], ["H", 0.3333, 0.5, 0.2453], ["H", 0.5, 0.8333, 0.2453], ["H", 0.6667, 0.6667, 0.2453], ["H", 0.6667, 0.1667, 0.2453], ["H", 0.8333, 0.5, 0.2453], ["H", 0.0, 0.8333, 0.2453], ["H", 1.0, 0.3333, 0.2453], ["O", 0.9063, 0.1721, 0.9647], ["O", 0.8229, 0.8575, 0.7906], ["O", 0.9962, 0.5545, 0.6111], ["O", 0.4151, 0.332, 0.674], ["P", 0.1941, 0.095, 0.9457], ["O", 0.5913, 0.6237, 0.6599], ["O", 0.1229, 0.7063, 0.7258], ["O", 0.2513, 0.9167, 0.7551], ["Nb", 0.5999, 0.8336, 0.8141], ["P", 0.3257, 0.4968, 0.618], ["P", 0.1416, 0.761, 0.7545], ["O", 0.0669, 0.3017, 0.7424], ["O", 0.6259, 0.5314, 0.7962], ["Nb", 0.3197, 0.637, 0.7922], ["Nb", 0.4287, 0.5196, 0.6835], ["O", 0.9066, 0.3099, 0.8105], ["O", 0.6466, 0.2449, 0.8108], ["O", 0.3454, 0.251, 0.8192], ["O", 0.5386, 0.0383, 0.608], ["O", 0.0645, 0.2026, 0.7884], ["O", 0.1776, 0.1607, 0.6581], ["O", 0.3153, 0.1987, 0.9647], ["O", 0.5701, 0.9543, 0.7867], ["O", 0.0911, 0.237, 0.8411], ["Nb", 0.7538, 0.0446, 0.6695], ["O", 0.3923, 0.5523, 0.9237], ["O", 0.0726, 0.9897, 0.9647], ["O", 0.1965, 0.3894, 0.9607], ["O", 0.6451, 0.6979, 0.834], ["O", 0.0065, 0.7408, 0.7689], ["O", 0.0457, 0.9638, 0.8305], ["O", 0.8941, 0.1659, 0.687], ["Nb", 0.1558, 0.0333, 0.6284], ["O", 0.1175, 0.9319, 0.7143], ["O", 0.8468, 0.6566, 0.6552], ["O", 0.5775, 0.3532, 0.7646], ["O", 0.2587, 0.0079, 0.9322], ["O", 0.9861, 0.4733, 0.963], ["O", 0.3206, 0.0687, 0.6782], ["Nb", 0.2088, 0.0671, 0.7449], ["O", 0.6385, 0.17, 0.7567], ["O", 0.1425, 0.8501, 0.6102], ["Nb", 0.9611, 0.8343, 0.7995], ["Nb", 0.0316, 0.3687, 0.8375], ["O", 0.6237, 0.9604, 0.7006], ["O", 0.9056, 0.3316, 0.8691], ["O", 0.4545, 0.0118, 0.9617], ["O", 0.3648, 0.8678, 0.6936], ["O", 0.6688, 0.7882, 0.9596], ["O", 0.0926, 0.8884, 0.657], ["O", 0.1044, 0.6828, 0.6679], ["O", 0.6804, 0.3013, 0.6087], ["O", 0.4219, 0.1348, 0.783], ["O", 0.6925, 0.557, 0.9221], ["Nb", 0.9707, 0.3251, 0.9415], ["O", 0.8781, 0.6462, 0.9631], ["O", 0.3194, 0.4974, 0.6487], ["O", 0.6235, 0.4517, 0.8404], ["Nb", 0.279, 0.3964, 0.7342], ["O", 0.0129, 0.018, 0.6078], ["Nb", 0.7183, 0.1318, 0.7925], ["P", 0.0052, 0.4671, 0.8866], ["O", 0.4618, 0.4984, 0.9655], ["O", 0.8493, 0.6672, 0.823], ["O", 0.3021, 0.5283, 0.7603], ["O", 0.1059, 0.5471, 0.8627], ["O", 0.6918, 0.1626, 0.649], ["O", 0.8516, 0.7059, 0.6086], ["O", 0.6805, 0.3729, 0.9631], ["P", 0.9963, 0.1696, 0.7592], ["O", 0.1501, 0.1616, 0.9251], ["O", 0.8431, 0.1222, 0.7647], ["O", 0.6589, 0.7808, 0.9008], ["O", 0.4182, 0.7698, 0.8244], ["O", 0.4535, 0.7026, 0.6962], ["O", 0.3489, 0.8455, 0.9212], ["P", 0.6756, 0.1655, 0.6181], ["O", 0.7444, 0.0268, 0.8215], ["O", 0.8166, 0.9182, 0.6565], ["O", 0.4203, 0.1471, 0.7324], ["O", 0.3245, 0.6278, 0.6072], ["Nb", 0.5353, 0.3239, 0.8046], ["O", 0.1955, 0.3627, 0.6073], ["P", 0.3217, 0.9132, 0.9439], ["O", 0.0155, 0.0559, 0.7454], ["Nb", 0.8073, 0.4983, 0.9389], ["O", 0.5274, 0.8693, 0.656], ["O", 0.343, 0.6464, 0.9651], ["O", 0.459, 0.496, 0.6077], ["Nb", 0.185, 0.8536, 0.6892], ["O", 0.1337, 0.0125, 0.7844], ["Nb", 0.0048, 0.6882, 0.6357], ["P", 0.5154, 0.1952, 0.7572], ["O", 0.5154, 0.6998, 0.7859], ["O", 0.2337, 0.1962, 0.7091], ["Nb", 0.6077, 0.6737, 0.9282], ["O", 0.9363, 0.5381, 0.9013], ["O", 0.2006, 0.6951, 0.775], ["O", 0.8033, 0.1578, 0.6069], ["O", 0.2067, 0.8132, 0.9644], ["Nb", 0.7411, 0.7445, 0.6382], ["P", 0.6864, 0.5904, 0.8248], ["P", 0.2893, 0.1892, 0.6806], ["O", 0.2816, 0.2557, 0.7575], ["Nb", 0.1504, 0.1433, 0.8156], ["O", 0.2421, 0.4364, 0.6986], ["P", 0.4886, 0.8462, 0.6855], ["P", 0.3422, 0.518, 0.9533], ["O", 0.2039, 0.4969, 0.8153], ["O", 0.4665, 0.4842, 0.7195], ["O", 0.8129, 0.3071, 0.928], ["O", 0.0776, 0.4171, 0.9074], ["O", 0.3142, 0.1403, 0.6084], ["O", 0.6701, 0.7975, 0.609]]}, "definitions": "The barrier for holes is the channel's valence edge less the insulator's, and that for electrons is the insulator's conduction edge less the channel's. By our own rule, the glass's valence edge passes over one filled level for every 20 anions, which in oxides usually puts it 0.2 to 0.7 eV under the highest, and with nitrogen can put it further. Its conduction edge passes over up to as many empty levels that are spread over fewer than ten atoms.", "run_times": ["r²SCAN and HSE06 on the channel's crystal (4 atoms): 11 s on 16 vCPUs (Intel Xeon).", "melt, quench and vibrations of the glass with PET-MAD, 6 runs (105 atoms): 1,366 to 2,475 s each on 4 vCPUs (AMD EPYC).", "r²SCAN relaxation of the glass in the DFT code, 6 runs (105 atoms): 176 to 1,262 s each on 16 vCPUs (AMD EPYC, Intel Xeon).", "levels of the glass in the DFT code, once with HSE06 and twice with dielectric-dependent PBE0, 6 runs (105 atoms): 277 to 709 s each on 16 vCPUs (AMD EPYC, Intel Xeon).", "melt and quench of the insulator on the channel with PET-MAD, 10 runs (282 atoms): 1,297 to 1,551 s each on 16 vCPUs (AMD EPYC).", "r²SCAN relaxation of the stack in the DFT code, 10 runs (372 atoms): 467 to 1,531 s each on 16 vCPUs (Intel Xeon)."]}